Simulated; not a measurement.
{"formula": "MgSnAsP", "space_group": "Cc", "property": "band gap under pressure", "method": {"name": "r²SCAN+rVV10, from cells of slightly less and more volume with the shape and atoms relaxed, at 0 K", "program": "dft", "known_error": "In our tests of r²SCAN on nine mostly stiff crystals without moments, the gap's dE/d ln V was on average 1.0 eV from the measured one and its dE/dP 7 meV per GPa, though a soft crystal's error per GPa can be many times that."}, "notes": ["The slopes leave out spin–orbit coupling, which can change them.", "The remaining notes are on the crystal's structure and ground state.", "The gap in r²SCAN+rVV10 is typically 20 to 30% too narrow, by our tests."], "structure": {"cell": {"a": 8.455, "b": 8.457, "c": 7.181, "beta": 125.78}, "sites": [["Mg", "4a", 0, 0.1332, 0], ["Sn", "4a", 0.0102, 0.3784, 0.5001], ["As", "4a", 0.131, 0.1234, 0.7495], ["P", "4a", 0.1301, 0.3782, 0.2507]], "relaxed_in": "r²SCAN+rVV10", "starting_structure": "a calculated one from the Open Quantum Materials Database"}, "values": {"gap_slope_with_pressure_meV_per_GPa": 86.0, "gap_slope_with_log_volume_eV": -5.12, "least_direct_gap_slope_with_log_volume_eV": -5.12, "hydrostatic_bulk_modulus_GPa": 59.5}, "ground_state": {"method": "r²SCAN+rVV10", "program": "dft", "energy_above_hull_meV_per_atom": 2, "band_gap_eV": 1.37, "band_gap_with_spin_orbit_eV": 1.34, "magnetic_order": "none"}, "notes_on_the_results": {"notes": ["With 2% less and more volume (steps of 0.02 in ln V), and the shape and atoms relaxed, the pressure changes by +1.24 and −1.14 GPa, which is a bulk modulus of 59.5 GPa. Each 1% of volume changes a by 0.33%, b by 0.33% and c by 0.33%, and the angles too.", "The r²SCAN+rVV10 gap changes by +103 meV when squeezed and by −102 meV when stretched, so dE/d ln V is −5.12 eV and dE/dP is 86.0 meV per GPa.", "The gap stays direct, so the least direct gap has nearly the same slope."]}, "run_times": {"this_property": ["r²SCAN+rVV10 relaxation in a fixed cell, 9 runs (8 atoms, 200 k-points): from 12 s (1 step) to 27 s (5 steps) on 16 vCPUs (AMD EPYC), summing to 2.8 min.", "r²SCAN+rVV10 single point with band energies, 3 runs (8 atoms, 48 k-points, bands at 59 k-points): 20 s each on 4 vCPUs (AMD EPYC), summing to 60 s.", "Together these used 49 vCPU-minutes."]}}